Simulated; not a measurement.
{"formula": "Bi11O16(PO4)", "space_group": "P1", "property": "refractive index and optical absorption", "method": {"name": "r²SCAN by independent particles, moved to HSE06's gap, without excitons, local fields, phonons or spin–orbit coupling", "program": "dft", "known_error": "In our tests on 54 crystals with direct gaps over 1.2 eV, it missed the refractive index measured below the gap by 3% on average, while Abbe numbers were about a quarter too high, and absorption near the edge was often only half the measured."}, "notes": ["Local fields, which are strong in a molecule or a molecular ion, would lower the index most along its bonds, and can halve the birefringence. If p, d or f levels of Bi form a band edge, spin–orbit coupling mixes them, which can brighten a weak or forbidden transition, though not one that parity forbids.", "The onsets share the error of HSE06's gap. In our tests on 150 semiconductors to which it gave 1 to 4 eV, HSE06 missed the measured gap by 0.3 eV on average, and was up to about 1 eV too narrow in ionic ones.", "Coordinates of k are in the reciprocal axes of the conventional cell.", "The remaining notes are on the crystal's structure and ground state.", "The gap in r²SCAN is typically 20 to 30% too narrow, by our tests."], "caution": "The crystal's structure or ground state is in some doubt; see the notes after the results.", "values": {"refractive_index_at_long_wavelengths": 2.22, "electronic_permittivity": 4.91, "refractive_index_at_589_nm": 2.36, "refractive_index_at_589_nm_by_polarisation": {"at 47° from b": 2.3, "at 51° from c": 2.35, "at 43° from a": 2.43}, "birefringence_at_long_wavelengths": 0.061, "birefringence_at_589_nm": 0.124, "abbe_number": null, "onset_of_direct_absorption_at_1_per_μm_eV": 2.34, "onset_above_band_gap_eV": 0.08, "onset_of_direct_absorption_at_10_per_μm_eV": 4.27, "direct_absorption_at_589_nm_per_μm": 0, "efficiency_of_an_ideal_solar_cell_0.5_μm_thick_by_direct_absorption_percent": 14.7}, "structure": {"cell": {"a": 8.931, "b": 8.895, "c": 8.702, "alpha": 109.94, "beta": 109.32, "gamma": 107.7}, "sites": [["Bi", "1a", 0, 0, 0], ["Bi", "1a", -0.0294, 0.4517, 0.1477], ["Bi", "1a", 0.2989, 0.794, 0.0704], ["Bi", "1a", 0.3841, 0.1803, 0.5112], ["Bi", "1a", 0.4128, 0.4493, 0.2711], ["Bi", "1a", 0.4685, 0.1382, 0.8995], ["Bi", "1a", 0.632, 0.9368, 0.5653], ["Bi", "1a", 0.6336, 0.632, 0.9285], ["Bi", "1a", 0.7802, 0.1137, 0.2935], ["Bi", "1a", 0.8839, 0.5546, 0.6445], ["Bi", "1a", 0.935, 0.8006, 0.4237], ["P", "1a", 0.1592, 0.2989, 0.7527], ["O", "1a", 0.1708, 0.2305, 0.5638], ["O", "1a", 0.1401, 0.7916, 0.8263], ["O", "1a", 0.1989, 0.1814, 0.8401], ["O", "1a", 0.1367, 0.3125, 0.1983], ["O", "1a", 0.2302, 0.0268, 0.2115], ["O", "1a", 0.2985, 0.5001, 0.8931], ["O", "1a", 0.3574, 0.9814, 0.6026], ["O", "1a", 0.3976, 0.6869, 0.3682], ["O", "1a", 0.497, 0.4245, 0.5189], ["O", "1a", 0.5144, 0.9451, 0.053], ["O", "1a", 0.5538, 0.0882, 0.4372], ["O", "1a", 0.5559, 0.336, 0.8014], ["O", "1a", 0.7209, 0.8975, 0.3625], ["O", "1a", 0.7474, 0.5858, 0.1489], ["O", "1a", 0.78, 0.7114, 0.5453], ["O", "1a", 0.7567, 0.1936, 0.023], ["O", "1a", 0.8691, 0.6828, 0.8964], ["O", "1a", 0.8655, 0.9461, 0.1493], ["O", "1a", 0.9683, 0.2717, 0.6962], ["O", "1a", 0.9771, 0.5529, 0.4062]], "relaxed_in": "r²SCAN", "starting_structure": "a calculated one from the Materials Project"}, "ground_state": {"method": "r²SCAN", "program": "dft", "energy_above_hull_meV_per_atom": 65, "magnetic_order": "none", "kind_of_order_is_decided_in_this_method": false}, "notes_on_the_results": {"notes": ["Every transition is moved up by 0.76 eV, which makes the least direct gap 2.32 eV, as in HSE06. The band gap in HSE06 is 2.26 eV, and without phonons nothing is absorbed between the two.", "The transition across r²SCAN's least direct gap, at the zone-boundary point k = (0, 0.5, 0), is weak: its Kane energy 2|p|²/m is 0.07 eV, as a mean over polarisations. No transition at that point up to 3.0 eV higher has a mean Kane energy of 1 eV.", "The polarisations' onsets lie close together: their spread, from where one reaches 1 per μm to where all do, is 0.06 eV.", "Up to 9 eV, the mean ε₂, smoothed by 0.1 eV, has peaks of 0.98 at 2.8 eV and 6.9 at 7.1 eV.", "The mean index rises by 0.1614 from 656 to 486 nm, for an Abbe number of 8.4, which doesn't count, since the crystal absorbs at or near those wavelengths.", "Sunlight (AM1.5G) offers 9.7 mA/cm² above the band gap of 2.26 eV, of which a film 500 nm thick on a mirror, with no reflection at its front, absorbs 8.2 by direct transitions. With only the radiative loss of a perfect absorber with that gap, a film's efficiency would be 14.7%.", "The remaining notes are on the crystal's structure and ground state.", "The crystal's relaxation moved far from the starting structure.", "A rougher run with a net moment of 2 μB held in the primitive cell lay 19.3 meV per atom lower, so a state with moments probably lies lower."]}, "run_times": {"this_property": ["HSE06 single point with band energies (32 atoms, 3×3×3 k-mesh, bands at 9 k-points): 96 s on 32 vCPUs (Intel Xeon).", "r²SCAN single point with independent-particle optics (32 atoms, 48 k-points, 254 bands, k·p interpolation between the k-points): 2.5 min on 16 vCPUs (Intel Xeon).", "r²SCAN single point with independent-particle optics (32 atoms, 48 k-points, 1 k-point for the optics, 48 empty bands): 87 s on 16 vCPUs (Intel Xeon).", "Together these used 1.9 vCPU-hours."]}}